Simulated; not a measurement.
{"formula": "Ti2Mn", "space_group": "I4/mcm", "property": "magnetocrystalline anisotropy and orbital moments", "method": {"name": "r²SCAN with spin–orbit coupling, in the projected form, by second variation, summed by tetrahedra, without the spins' canting", "program": "dft", "known_error": "On 20 ferromagnetic metals in our tests, given their measured structures and orders, it had the measured easy direction for 16 and the anisotropy constant within a factor of two for 10, but another order can reverse its sign. r²SCAN has no unique form for spins that can tilt. On 60 random magnets with small cells, in the DFT code but with smearing, older PAW data and coarser k-meshes, the spin–orbit part in its multicollinear form, which we trust less, differed from the projected form's by a median of 21%, and had the other sign for 6."}, "notes": ["The anisotropy is for 0 K, and includes the dipolar energy. We haven't tested the orbital moments against measurements.", "The remaining notes are on the crystal's structure and ground state.", "r²SCAN can give a metal moments that are too large, or that the real one lacks, and can choose the wrong order."], "caution": "The crystal's structure or ground state is in some doubt; see the notes after the results.", "values": {"anisotropy_constant_MJ_per_m3": 0.23, "anisotropy_energy_meV_per_magnetic_atom": 0.072, "easy_axis": "c", "direction_is_clear_of_the_k_point_error": true, "spin_magnetisation_T": 0.12, "orbital_moments_μB": {"spins along c": {"Ti": -0.016, "Mn": 0.008}, "spins along a": {"Ti": -0.015, "Mn": 0.008}}}, "structure": {"cell": {"a": 6.094, "c": 5.264}, "sites": [["Ti", "8h", 0.1668, 0.6668, 0], ["Mn", "4a", 0, 0, 0.25]], "relaxed_in": "r²SCAN", "starting_structure": "a guess, made by putting other elements into a known structure and scaling its cell"}, "ground_state": {"method": "r²SCAN", "program": "dft", "energy_above_hull_meV_per_atom": 105, "magnetic_order": "ferrimagnetic"}, "notes_on_the_results": {"notes": ["Spin–orbit coupling is added to the collinear state by second variation. In r²SCAN the spin moments within atomic spheres are Ti 1.05, Mn −2.57 μB. The magnetic atoms are taken to be those of Mn.", "The easy axis is c. Spins at right angles to it, along a, cost 0.072 meV per magnetic atom more, so K = 0.235 MJ/m³, to within about 0.005 from the k-points and how they are summed.", "In meV per magnetic atom, the energy along a less that along c is made of −0.012 from spin–orbit coupling in second variation with smearing, +0.003 from removing the smearing and +0.080 from the dipolar fields between the atoms (without a sample's shape). Half the change in each element's spin–orbit energy is Ti +0.016, Mn −0.027. That splits what two elements cause together equally between them, and would add up to the first part if second order were exact.", "Orbital moments are means over a site's atoms, projected on orthogonalised (Löwdin) atomic orbitals, in second variation, and positive where parallel to the atom's spin.", "The anisotropy field 2|K|/M would be 4.8 T and the hardness 4.45, but no field, magnetic hardness or energy product is given as a value where μ₀M is under 0.2 T.", "The dipolar part is summed over the spin density of the run without spin–orbit coupling. It leaves out each atom's field on itself, taking an atom to be all the points that lie nearest to it. With touching spheres as the atoms, it would be +0.082 meV per magnetic atom, in place of +0.080.", "In its projected form, r²SCAN sees the spin density only along the direction that is being tested, so a tilt of the spins away from that direction has no exchange field. Symmetry lets the spins cant when they lie along some of these directions. The projected form leaves out the energy of that canting, which can exceed the whole anisotropy, and reverse its sign.", "The finest k-mesh has 2,880 points. The directions' energies are summed on it by tetrahedra, which have no smearing but converge more slowly with the k-mesh. The density, the spin and orbital moments and the elements' shares have a Gaussian smearing of 0.1 eV. The PAW data and the cutoff, of 528 eV, are the defaults of the DFT code.", "The remaining notes are on the crystal's structure and ground state.", "Another structure of this formula, one from OQMD in space group Cmcm, lies 85 meV per atom below the crystal."]}, "run_times": {"this_property": ["r²SCAN single point (6 atoms, 360 k-points, spin-polarised): 15 s on 4 vCPUs (Intel Xeon).", "NumPy and SciPy, dipolar sum over the spin density: 4 s on 4 vCPUs (Intel Xeon).", "r²SCAN single point with force-theorem magnetic anisotropy, continued from the converged state (6 atoms, 360 k-points, 2,880-point k-mesh for the non-self-consistent bands, spin-polarised): 2.3 min on 4 vCPUs (Intel Xeon).", "Together these used 11 vCPU-minutes."]}}